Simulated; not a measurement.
{"formula": "V2O5", "space_group": "Pmmn", "property": "lattice thermal conductivity", "of": {"temperature_K": 300}, "method": {"name": "the phonons' Boltzmann equation with three-phonon, four-phonon and isotope scattering, and wave-like tunnelling between branches, on forces from r²SCAN+rVV10", "program": "The DFT code, phono3py 4.13 and FourPhonon 1.3, with our own scripts for the force constants", "known_error": "In our test of r²SCAN near 300 K on 44 crystals that are bonded in three dimensions, it lay typically 13% above single crystals' measured values and 50% above polycrystals', and one in ten was off by a factor of 2."}, "notes": ["The conductivity is a mean over directions, for the perfect lattice as it is at 0 K, whether or not that survives to this temperature.", "The force constants were fitted to the forces in 100 randomly displaced supercells, with Born charges found by perturbation theory with r²SCAN.", "The strongest bonds set the cubic forces' share, which says little of a loosely held atom.", "The carriers' medians are weighted by the heat that each mode carries, and that of the free path needn't be the product of the other two. These medians follow whichever modes still carry the heat, so more scattering can raise them.", "The carriers' speed along a direction is only its part that way, and the figures that name no direction are of the mean.", "Branches are counted from the lowest at each wavevector.", "The phonons' mesh has 715 wavevectors, and a listed mode's share of the heat is that of all its equivalent wavevectors together. The modes nearest Γ also stand for the longer waves that the mesh misses, so their shares, and those of the lowest frequencies, depend on the mesh.", "Tunnelling between branches is in the conductivity, and is left out of the shares of the heat and of the medians. Tunnelling isn't calculated again for any figure in grains, with one isotope or without four-phonon scattering.", "The grains' walls are taken to scatter every phonon.", "Wavevectors q are in the reciprocal axes of the conventional cell.", "The remaining notes are on the crystal's structure and ground state.", "A real form can lie above another if it is made at high pressure or temperature. DFT can also misrank two forms, as r²SCAN puts rutile above anatase, and hcp Co above bcc.", "In our tests on thirteen oxides of pentavalent V, the gap in r²SCAN was from 13% narrower than the measured one to 30% wider, and more often wider."], "caution": "The crystal's structure or ground state is in some doubt; see the notes after the results.", "values": {"conductivity_W_per_m_K": 6.9, "conductivity_by_axis_W_per_m_K": {"a": 11, "b": 6.2, "c": 3.7}, "isotopically_pure_conductivity_W_per_m_K": 6.9, "conductivity_in_100_nm_grains_W_per_m_K": 5.3, "lattice_thermal_diffusivity_mm2_per_s": 2.9, "isochoric_heat_capacity_MJ_per_m3_K": 2.39, "heat_carriers": {"median_free_path_nm": 15, "median_speed_km_per_s": 3.3, "median_lifetime_ps": 4.6, "percent_of_heat_capacity_that_carries_half_the_heat": 2.4}, "heat_carriers_along_the_best_direction": {"median_speed_km_per_s": 3.1, "median_lifetime_ps": 4.6, "percent_of_heat_capacity_that_carries_half_the_heat": 1.7}, "heat_carriers_along_the_worst_direction": {"median_speed_km_per_s": 2.0, "median_lifetime_ps": 3.1, "percent_of_heat_capacity_that_carries_half_the_heat": 2.4}, "frequency_below_which_heat_is_carried_cm-1": {"50%": 92, "90%": 367}, "percent_of_heat_by_frequency_cm-1": {"0 to 100": 54, "100 to 200": 28, "200 to 300": 3, "300 to 400": 6, "400 to 500": 3, "500 to 600": 1, "over 600": 4}, "percent_of_heat_by_branch": {"1": 14, "2": 18, "3": 19, "4": 7, "5": 9, "6": 5, "7 to 42": 27}, "modes_that_carry_the_most_heat": [{"branch": 3, "at": "q = (1/13, 0, 0)", "equivalent_wavevectors": 2, "frequency_cm-1": 62, "speed_km_per_s": 8.2, "lifetime_ps": 25, "percent_of_heat": 3.5}, {"branch": 2, "at": "q = (1/13, 0, 0)", "equivalent_wavevectors": 2, "frequency_cm-1": 28, "speed_km_per_s": 4.1, "lifetime_ps": 83, "percent_of_heat": 2.9}, {"branch": 1, "at": "q = (0, 1/5, 0)", "equivalent_wavevectors": 2, "frequency_cm-1": 21, "speed_km_per_s": 3.5, "lifetime_ps": 160, "percent_of_heat": 2.8}, {"branch": 3, "at": "q = (0, 1/5, 0)", "equivalent_wavevectors": 2, "frequency_cm-1": 45, "speed_km_per_s": 7.4, "lifetime_ps": 32, "percent_of_heat": 2.7}, {"branch": 3, "at": "q = (1/13, 0, 1/11)", "equivalent_wavevectors": 4, "frequency_cm-1": 69, "speed_km_per_s": 7.5, "lifetime_ps": 12, "percent_of_heat": 2.2}, {"branch": 5, "at": "q = (1/13, 1/5, 1/11)", "equivalent_wavevectors": 8, "frequency_cm-1": 85, "speed_km_per_s": 5.4, "lifetime_ps": 8.4, "percent_of_heat": 1.5}, {"branch": 3, "at": "q = (0, 1/5, 1/11)", "equivalent_wavevectors": 4, "frequency_cm-1": 55, "speed_km_per_s": 5.5, "lifetime_ps": 13, "percent_of_heat": 1.3}, {"branch": 2, "at": "q = (1/13, 1/5, 0)", "equivalent_wavevectors": 4, "frequency_cm-1": 36, "speed_km_per_s": 3.9, "lifetime_ps": 22, "percent_of_heat": 1.1}], "heat_capacity_weighted_anharmonic_linewidth_percent_of_frequency": 2.4, "cubic_forces_at_classical_thermal_displacements_percent_of_harmonic": 15, "four_phonon_percent_of_heat_carrying_phonons_scattering": 12, "tunnelling_percent_of_conductivity": 6}, "measured": ["Measured: thermal conductivity 4.4 W/(m K) (298 K)."], "structure": {"origin_choice": 2, "cell": {"a": 3.535, "b": 11.563, "c": 4.222}, "sites": [["V", "4e", 0.25, 0.1018, 0.1119], ["O", "2a", 0.25, 0.25, 0.0065], ["O", "4e", 0.25, 0.1032, 0.4853], ["O", "4e", 0.25, 0.5687, 0.9962]], "relaxed_in": "r²SCAN+rVV10", "starting_structure": "a measured one from the Crystallography Open Database"}, "ground_state": {"method": "r²SCAN+rVV10", "program": "dft", "energy_above_hull_meV_per_atom": 13, "magnetic_order": "none"}, "notes_on_the_results": {"notes": ["The conductivity would be 17% higher without four-phonon scattering, and 1% lower in the relaxation-time approximation.", "Our own correction for the longest sound waves, which phono3py's mesh samples poorly, gives 10% of the conductivity.", "A separate calculation of its harmonic spectrum, by frozen waves, found no imaginary mode at its own wavevectors.", "The remaining notes are on the crystal's structure and ground state.", "The crystal's relaxation began in space group Pmn2_1 with 14 atoms in the primitive cell, and ended within 0.03 Å of the higher symmetry of space group Pmmn.", "The crystal lies 13 meV per atom above another structure of this formula, one from our own calculations in space group P4/n."]}, "run_times": {"this_property": ["Drawing of randomly displaced supercells: 2 s on 4 vCPUs (AMD EPYC).", "r²SCAN+rVV10 single point, 78 runs: from 26 s (56 atoms, 6 k-points) to 55 s (70 atoms, 8 k-points) on 16 vCPUs (AMD EPYC), summing to 51 min.", "r²SCAN+rVV10 single point, 26 runs: from 44 s (42 atoms, 6 k-points) to 1.8 min (56 atoms, 4 k-points) on 4 vCPUs (AMD EPYC), summing to 33 min.", "r²SCAN DFPT permittivity and Born charges with their ground state (14 atoms, 100 k-points, 400-point k-mesh for the field's response in a reduced basis): 2.4 min on 16 vCPUs (Intel Xeon).", "phono3py and FourPhonon, phonon Boltzmann transport with three-phonon scattering and randomly sampled four-phonon processes, after a fit of force constants to given forces (14 atoms, 715 three-phonon q-points): 5.3 min on 16 vCPUs (AMD EPYC).", "Together these used 18 vCPU-hours."]}}